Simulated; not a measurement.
{"formula": "V5WMo4", "space_group": "P4/mmm", "property": "optical response and colour of a metal", "method": {"name": "r²SCAN", "program": "dft", "known_error": "In our tests on 21 metals, its reflectance near 633 nm missed the measured one by 4 percentage points in the median, but by 19 to 28 in copper, TiN and AuAl₂, and in an earlier test by 38 in VN."}, "notes": ["The spectrum is that of independent particles, without local fields or spin–orbit coupling. The free electrons' damping isn't calculated, but taken as 0.1 eV. The transitions between bands are smeared by 0.1 eV, and their lifetimes, which would smooth peaks and dips, are left out.", "A reflectance is a flat surface's at normal incidence, and the colour is that of its mirror reflection in daylight. They and ε are means over polarisations. The film is free-standing and has that mean ε, and the sunlight is AM1.5G. The sphere is far smaller than the wavelength, and a value for a range is a mean over photon energy. The dip is the lowest clear local minimum from 390 to 750 nm, and its place is only rough.", "The lowest plasmon is taken as the first energy at which ε₁ rises through zero with an ε₂ under 2, or under 5 if that zero is sharp. The strongest peak of energy loss can lie far higher. Over 8 eV ε₁ often grazes zero, so the plasmon can be many eV wide, and another zero could have counted. Its energy hasn't been tested against measurement."], "structure": {"cell": {"a": 3.058, "c": 15.298}, "sites": [["V", "1a", 0, 0, 0], ["V", "2g", 0, 0, 0.1997], ["V", "2g", 0, 0, 0.3992], ["W", "1d", 0.5, 0.5, 0.5], ["Mo", "2h", 0.5, 0.5, 0.0999], ["Mo", "2h", 0.5, 0.5, 0.2998]], "relaxed_in": "r²SCAN", "starting_structure": "a calculated one from the Alexandria database"}, "values": {"unscreened_plasma_energy_of_free_electrons_eV": 7.48, "least_unscreened_plasma_energy_over_polarisations_eV": 7.04, "polarisation_of_plasmon_and_onset": "none, as they are those of the mean ε", "lowest_plasmon_eV": 11.33, "interband_onset_eV": null, "reflectance_percent": {"450 nm": 56, "550 nm": 59, "633 nm": 59, "650 nm": 59}, "permittivity_at_633_nm": {"ε1": -0.6, "ε2": 27}, "dip_in_reflectance": {"wavelength_nm": 420, "reflectance_percent": 54}, "interband_ε2": {"0.5 eV": 55, "0.75 eV": 34, "1 eV": 29, "1.25 eV": 27, "1.5 eV": 28, "2 eV": 27, "3 eV": 22, "5 eV": 17}, "plasmonic_quality_−ε1/ε2_at_633_nm": 0.02, "colour_CIELAB": {"L*": 81, "a*": -2, "b*": 2, "C*": 3}, "sunlight_absorbed_by_an_opaque_piece_percent": 33, "daylight_through_a_10_nm_film_percent": 15, "width_of_hyperbolic_range_eV": 0.0, "absorption_of_a_small_sphere_in_water_um2_per_um3": {"400 to 700 nm": 10, "700 to 1350 nm": 4.2}, "mean_interband_ε2_from_800_to_2500_nm": 32}, "ground_state": {"method": "r²SCAN", "program": "dft", "energy_above_hull_meV_per_atom": 3, "magnetic_order": "none"}, "notes_on_the_results": {"notes": ["The free electrons' plasma energy is 7.48 eV (7.7 across c and 7.0 along c). The mean ε₁ first rises through zero at 2.03 eV, but with an ε₂ of 27 that is too damped to count as a plasmon. The lowest zero that is sharp, or has little loss, is the plasmon at 11.33 eV.", "Up to 8 eV, the mean ε₂ of the transitions between bands has a local peak of 4.3 at 7.5 eV. It is already over 1 at 0.3 eV, the lowest energy that is looked at, so no onset is given. A clear window, in which it stays under 1 just above the plasmon, is looked for only where the plasmon lies under 5 eV.", "The absorption of a small sphere of it in water has no strong, clear peak between 0.5 and 5 eV, but rises to 25 μm² per μm³ by 5 eV. The sphere's plasmon needs ε₁ near −3.5 and a small ε₂."]}, "run_times": {"this_property": ["r²SCAN single point with independent-particle optics (10 atoms, 392 k-points, 165 bands, k·p interpolation between the k-points): 3.6 min on 4 vCPUs (AMD EPYC)."]}}